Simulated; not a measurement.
{"step": "W(N(CH3)2)* + O* → W(CH3NCH2)* + OH*", "face": "W(110)", "about": "Part of a network of reactions for the thermal atomic layer deposition of W on itself. The slab was cut from the crystal at rev-vdW-DF2's lattice (a = 3.172 Å), and is 6.7 Å thick, with its lowest 50% of atoms held. In rev-vdW-DF2's tests of this slab with Cl, CO and an adatom, a finer k-mesh than the energies' moved an energy of adsorption by up to 0.04 eV (2.1%), a wider cell (where the site was the same) by 0.010 eV (0.5%), and more held layers by 0.02 eV (0.8%), where the percentages are of those energies' mean size.", "method": "Plane-wave PAW DFT in our DFT code. rev-vdW-DF2 made the structures and vibrations, from starts that learned potentials proposed, and r²SCAN+rVV10, optB88-vdW and RPBE are single points on those structures. optB88-vdW is close kin to rev-vdW-DF2, so their agreement shows little, and RPBE has no dispersion, so it binds large fragments too weakly. A star marks what is adsorbed. Each fragment is alone in its cell on a clean face, where a film that grows is crowded and rough. Energies are electronic, with no zero-point energy unless they say so. The slab is W64, with its lowest 32 atoms held, in a cell of 1.14 nm² by 25 Å, with a dipole correction. Its k-mesh is 3×3 for structures and 3×3 for energies, which are extrapolated from a Gaussian smearing of 0.2 eV. Each energy had a search for lower electronic states. rev-vdW-DF2's also tested for a magnet, and the other methods have spin only where it found one. Wavenumbers are with the slab held still, so by the reduced mass the stretch of a bond to one of its atoms is too low, by up to about half where that atom is much the lighter. Reactants and products are each at their lowest found, and apart, from runs that aren't among those timed here. Atoms count as bonded within 1.22 times the sum of their covalent radii plus 0.1 Å, and hollows of different stacking aren't told apart.", "search": "The learned potential PET-MAD began 18 scans and 40 guesses with the bonds half made, and refined the lowest, which it also tried at 24 other places. Another learned potential climbed from 32 copies of the lowest tops. DFT tried 4 of the lowest paths, and a lower one may exist. Moves between sites and conformers are taken to be faster than the step. One calculator jumped between all these structures, which is the likely cause of any warning on its trajectory's energy.", "known_errors": ["Against 15 barriers of small molecules on Ru, Rh, Ir and NiAl, derived from measurements (three are those of functionals that match molecular beams, one of them RPBE), the mean absolute error was 0.41 eV (46% of the mean size) in rev-vdW-DF2, 0.50 (55%) in r²SCAN+rVV10, 0.35 (39%) in optB88-vdW and 0.16 (18%) in RPBE. On average rev-vdW-DF2 put the 7 from the gas 0.56 eV (77%) too low, the 5 splittings on the surface 0.29 eV (31%) too low and the 3 recombinations 0.28 eV (22%) too high. In rev-vdW-DF2, 29 differences between them of over 0.2 eV (0.87 on average) were 58% off, and 86% had the right sign. So rev-vdW-DF2 missed our pass mark (0.2 eV and 25%, with differences under 50% off and 85% right in sign). RPBE met it. Trends between faces are barely tested. No measured case had a halogen, a precursor or a large ligand, or was on Mo or a silicide.", "In all 26 whole reactions that were checked against tabulated enthalpies (of metal halides, carbonyls and RuO₄), all four methods put the way from the gaseous precursor to the film too far uphill, by a mean 1.6 to 1.9 eV a molecule (47% to 57% of the mean size). Their spread doesn't show this error, and how it's shared among the steps is unknown.", "A random 162 steps were searched again on PET-MAD alone, about three times as hard and from another seed. In rev-vdW-DF2 its top was over 0.1 eV lower (about 14% of a typical barrier) in 24, and that much higher in 11. Only 10 of the lower ones were converged saddles that lead to the products, and those were at most 0.5 eV lower.", "As a test of the program alone, VASP made r²SCAN+rVV10 single points on the same structures for 1099 steps of smaller fragments without spin. Its barriers differed from our DFT code's by a mean 0.004 eV (0.6% of their mean size), and by at most 0.03."], "outcome": "The top is a saddle that was converged on DFT's forces, with a negative curvature along its mode. DFT relaxations from its two sides gave the structures before and after it. Those could stop at 0.05 eV/Å, so either may be a shelf and no true minimum.", "top_above_the_reactants_eV": {"rev-vdW-DF2": 1.68, "r²SCAN+rVV10": 1.71, "optB88-vdW": 1.81, "RPBE": 1.91, "range": "0.23 eV, 13% of their mean size (0.13 eV without RPBE)"}, "reaction_energy_eV": {"rev-vdW-DF2": 0.54, "r²SCAN+rVV10": 0.44, "optB88-vdW": 0.69, "RPBE": 0.74, "range": "0.30 eV, 50% of their mean size (0.25 eV without RPBE)", "signs": "agree"}, "rates": {"about": "By transition-state theory, at kT/h over the highest in free energy of the top and the two sides, with no tunnelling, diffusion or count of equivalent paths. Where two fragments meet, a constant is per site, and is to be multiplied by both coverages. The adsorbate's atoms vibrate harmonically on a rigid slab, with imaginary modes and those under 50 cm⁻¹ raised to that, which understates the entropy of what is loosely bound.", "°C": [200, 300, 400], "forward": {"rev-vdW-DF2_zero_point_change_to_the_top_eV": -0.18, "rev-vdW-DF2_prefactor_over_the_top_at_300_°C_per_s": "1.6e+12", "log10_rate_constant_per_s": {"rev-vdW-DF2": [-3.8, -1.0, 1.0], "r²SCAN+rVV10": [-4.1, -1.3, 0.8], "optB88-vdW": [-5.2, -2.1, 0.0], "RPBE": [-6.3, -3.0, -0.7], "range": [2.5, 2.0, 1.7], "range_without_RPBE": [1.4, 1.1, 1.0]}}, "backward": {"rev-vdW-DF2_zero_point_change_to_the_top_eV": -0.11, "rev-vdW-DF2_prefactor_over_the_top_at_300_°C_per_s": "4.9e+12", "log10_rate_constant_per_s": {"rev-vdW-DF2": [1.7, 3.7, 5.0], "r²SCAN+rVV10": [0.3, 2.5, 4.0], "optB88-vdW": [1.9, 3.8, 5.1], "RPBE": [1.3, 3.3, 4.7], "range": [1.6, 1.3, 1.1], "range_without_RPBE": [1.6, 1.3, 1.1]}}}, "in_rev-vdW-DF2": {"apart": {"W(N(CH3)2)*": "W to 4 W; N to 1 W", "O*": "O to 3 W", "W(CH3NCH2)*": "W to 4 W; C to 3 W; H to 1 W; N to 1 W", "OH*": "O to 3 W"}, "along_the_path": {"before": {"eV_against_the_top_on_the_structures_mesh": -1.72, "parting_C7–H10_Å": 1.11, "forming_H10–O11_Å": 3.02, "bonded": "W to 4 W; N to 1 W; O to 3 W"}, "top": {"eV_against_the_top_on_the_structures_mesh": 0.0, "parting_C7–H10_Å": 1.5, "forming_H10–O11_Å": 1.25, "bonded": "W to 4 W; N to 1 W; C to 2 W; H to 1 W (×2); O to 3 W"}, "after": {"eV_against_the_top_on_the_structures_mesh": -0.87, "parting_C7–H10_Å": 2.96, "forming_H10–O11_Å": 0.97, "bonded": "W to 4 W; N to 1 W; C to 3 W; O to 2 W"}}, "at_the_top": {"bonds_to_the_slab_Å": {"W1–W(s)": [2.45, 2.51, 2.67, 3.17], "N6–W(s)": [2.19], "C7–W(s)": [2.54, 2.69], "H8–W(s)": [2.11], "H10–W(s)": [1.98], "O11–W(s)": [2.08, 2.12, 2.3]}, "own_bonds_Å": {"W1–N6": 2.17, "C2–N6": 1.48, "N6–C7": 1.48, "C7–H8": 1.14, "H10–O11": 1.25}, "bader_charge_e": -1.45, "bader_charges_e": {"W1": 0.16, "C2": 0.29, "N6": -1.1, "C7": -0.06, "O11": -1.14}, "work_function_eV": {"clean": 5.02, "with_it": 4.11}, "d_band_centre_of_the_bonded_atoms_when_clean_eV": 0.0, "largest_move_of_a_slab_atom_Å": 0.1, "wavenumbers_cm-1": "1369i 72 108 123 154 174 231 250 269 307 335 377 421 487 525 658 861 931 1033 1077 1095 1155 1185 1381 1406 1418 1431 1599 2459 2801 2859 2923 3001", "structure_Å": "W1 0.00 0.00 1.89; C2 -2.02 1.97 3.16; H3 -2.83 2.68 2.90; H4 -2.19 1.59 4.18; H5 -1.07 2.53 3.14; N6 -1.97 0.86 2.19; C7 -3.24 0.12 2.17; H8 -3.00 -0.99 2.05; H9 -3.69 0.10 3.20; H10 -4.69 0.34 1.83; O11 -5.85 0.17 1.41; W(s) -1.53 1.22 0.08; W(s) -0.58 -1.45 0.01; W(s) 1.24 1.17 0.04; W(s) 2.13 -1.45 0.05; W(s) -4.25 1.16 0.09; W(s) -3.27 -1.47 0.01; W(s) -7.04 1.20 0.05; W(s) -6.09 -1.44 0.07"}}, "run_times": ["a search for a fragment's poses with the learned potential PET-MAD (74 atoms): 270 s on 16 vCPUs (AMD EPYC).", "a search for a step's saddles with the learned potential PET-MAD (75 atoms): 611 s on 16 vCPUs (AMD EPYC).", "rev-vdW-DF2 search for a saddle and its ends in our DFT code, with the learned potential PET-MAD choosing the steps, 2 runs (75 atoms): 1,113 to 2,992 s each on 16 vCPUs (AMD EPYC).", "rev-vdW-DF2 relaxation of a slab in our DFT code (64 atoms): 78 s on 16 vCPUs (Intel Xeon).", "rev-vdW-DF2 single point on a slab in our DFT code, with a search for lower electronic states, 3 runs (64 to 75 atoms): 122 to 1,003 s each on 16 vCPUs (AMD EPYC, Intel Xeon).", "r²SCAN+rVV10 single point on a slab in our DFT code, with a search for lower electronic states, 2 runs (64 to 75 atoms): 151 to 397 s each on 16 vCPUs (AMD EPYC, Intel Xeon).", "optB88-vdW single point on a slab in our DFT code, with a search for lower electronic states, 2 runs (64 to 75 atoms): 45 to 71 s each on 16 vCPUs (AMD EPYC).", "RPBE single point on a slab in our DFT code, with a search for lower electronic states, 2 runs (64 to 75 atoms): 29 to 55 s each on 16 vCPUs (AMD EPYC).", "searches for saddles and their ends with a learned potential, and not DFT (75 atoms): 30 s on one shared H100.", "rev-vdW-DF2 force constants of an adsorbate by finite differences in our DFT code, 2 runs (75 atoms): 1,116 to 1,608 s each on 16 vCPUs (AMD EPYC, Intel Xeon)."]}